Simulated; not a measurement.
{"formula": "Cm(OH)2F", "space_group": "P2_1/m", "property": "relaxed structure and formation energy", "method": {"name": "r²SCAN", "program": "dft", "known_error": "On compounds of Pa to Cm in our tests, with or without rVV10, it missed over 50 measured formation enthalpies by 0.07 to 0.08 eV per atom and 147 volumes by 2.2% on average."}, "notes": ["DFT took every step of the relaxation. No distortion of lower symmetry was looked for, except any that an order of spins or orbitals brings, so the crystal may be unstable against one.", "The values with spin–orbit coupling rest on a further run, with no atom moved and the spins started along c. All the others leave it out. With Pa to Cm we haven't tested the coupling's effect on the formation energy against measurement, and it can differ much between functionals and between programs.", "The hull is built from a list of measured and predicted phases of these elements, in the same method. Most of those were relaxed by a learned potential and then loosely by DFT, which in a few left the potential's cell as it was.", "In our tests the cohesive energies of Th to Cm missed by up to 1 eV per atom.", "The density takes Cm's mass number as 247.", "The formation energy leaves out zero-point energy, which matters with so much hydrogen.", "A label such as O1 counts that element's sites, in the structure's order.", "Our list of phases has no other structure of this formula, so none was compared.", "Nearly all the compounds of Cm from which the hull is built are copies of like elements' compounds, so a missing competing phase is likelier than usual.", "Curium has no stable isotope, so this crystal is radioactive.", "Its gap is called direct or indirect in the zone of the magnetic cell, which is twice as large as the crystal's primitive cell and folds its bands.", "The gap in r²SCAN is typically 20 to 30% too narrow, by our tests.", "With spin–orbit coupling a gap in r²SCAN is usually too narrow, so it needn't be nearer the real one than the gap without.", "r²SCAN can choose the wrong magnetic order, or give one to a crystal that really has none."], "values": {"formation_energy_eV_per_atom": -2.514, "energy_above_hull_meV_per_atom": 0, "cohesive_energy_eV_per_atom": 5.02, "band_gap_eV": 3.94, "gap_is_direct": false, "least_direct_gap_eV": 4.08, "density_g_per_cm3": 7.84, "volume_Å3_per_atom": 10.59, "magnetic_order": "antiferromagnetic", "kind_of_order_is_decided_in_this_method": true, "net_moment_μB_per_formula_unit": 0.0, "formation_energy_with_spin_orbit_eV_per_atom": -2.498, "band_gap_with_spin_orbit_eV": 3.3, "dimensions_of_bonding": 3, "is_polar": false, "nearest_neighbours_Å": {"O–H": 0.96, "Cm–F": 2.44}, "neighbours": {"Cm": "3 F (1 at 2.44 and 2 at 2.50 Å) and 6 O (2 at 2.44, 2 at 2.46 and 2 at 2.51 Å) [CmF₃O₆ tricapped trigonal prism]", "O1": "1 H at 0.96 Å and 3 Cm (1 at 2.44 and 2 at 2.46 Å)", "O2": "1 H at 0.96 Å and 3 Cm (1 at 2.44 and 2 at 2.51 Å)", "H1": "1 O at 0.96 Å, facing 1 F at 2.96 Å (O–H···F 165°, beyond van der Waals contact)", "H2": "1 O at 0.96 Å, facing 1 O at 2.89 Å (O–H···O 170°, beyond van der Waals contact)", "F": "3 Cm (1 at 2.44 and 2 at 2.50 Å)"}, "shortest_distances_of_other_pairs_Å": {"Cm–Cm": 3.72}, "lowest_mixture_of_other_formulas": [{"formula": "Cm(OH)3", "space_group": "P6_3/m", "share_of_atoms": 0.778, "formation_energy_eV_per_atom": -1.995, "structure_is_by_analogy": true}, {"formula": "CmF3", "space_group": "Pnma", "share_of_atoms": 0.222, "formation_energy_eV_per_atom": -4.27, "structure_is_by_analogy": true}], "energy_above_that_mixture_meV_per_atom": -14}, "structure": {"cell": {"a": 6.23, "b": 3.723, "c": 6.342, "beta": 120.19}, "sites": [["Cm", "2e", 0.1597, 0.25, 0.3267], ["O", "2e", 0.109, 0.25, 0.9187], ["O", "2e", 0.8062, 0.25, 0.3937], ["H", "2e", 0.2487, 0.25, 0.8933], ["H", "2e", 0.6386, 0.25, 0.2585], ["F", "2e", 0.5776, 0.25, 0.6812]], "relaxed_in": "r²SCAN", "before_relaxation": {"source": "a guess, made by putting other elements into another crystal's structure, with its cell estimated from like compounds, by learned potentials and a fit to DFT's volumes", "space_group": "P2_1/m", "cell": {"a": 6.33, "b": 3.735, "c": 6.412, "beta": 119.51}, "sites": [["Cm", "2e", 0.16, 0.25, 0.3256], ["O", "2e", 0.1092, 0.25, 0.9181], ["O", "2e", 0.8054, 0.25, 0.3943], ["H", "2e", 0.2483, 0.25, 0.8865], ["H", "2e", 0.636, 0.25, 0.2571], ["F", "2e", 0.5776, 0.25, 0.6815]]}}, "notes_on_the_results": {"notes": ["Through its 6 O and 3 F, Cm shares faces with 2 Cm, and edges with 6 Cm.", "The formation energy is relative to antiferromagnetic distorted double hcp Cm, O₂ molecules, H₂ molecules and F₂ molecules.", "The relaxed crystal is itself among the listed phases, one built by analogy with a form of GdO₂H₂F."]}, "run_times": {"relaxation_and_ground_state": ["r²SCAN single point, 12 runs (spin-polarised): from 9 s (12 atoms, 48 k-points, light settings) to 56 s (24 atoms, 30 k-points, light settings) on 4 vCPUs, summing to 4.8 min.", "r²SCAN single point, 6 runs (spin-polarised): from 5 s (24 atoms, 24 k-points, light settings) to 28 s (12 atoms, 288 k-points) on 16 vCPUs, summing to 68 s.", "r²SCAN relaxation (12 atoms, 64 k-points, spin-polarised, 9 steps): 27 s on 16 vCPUs (AMD EPYC).", "r²SCAN single point with band energies, 3 runs (24 atoms, spin-polarised): from 8 s (30 k-points, bands at 13 k-points) to 35 s (144 k-points, bands at 25 k-points) on 16 vCPUs, summing to 68 s.", "r²SCAN+SOC single point with band energies, 2 runs (24 atoms, 30 k-points): 51 s (bands at 13 k-points) and 4.6 min (with a search for the band edges over many further k-points) on 16 vCPUs (AMD EPYC).", "Together these used 2.5 vCPU-hours."]}}